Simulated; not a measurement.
{"formula": "BaMnGaF7", "space_group": "C2/c", "property": "lattice thermal conductivity", "of": {"temperature_K": 300}, "method": {"name": "the phonons' Boltzmann equation with three-phonon, four-phonon and isotope scattering but none by spins, and wave-like tunnelling between branches, on forces from r²SCAN+U", "program": "The DFT code, phono3py 4.13 and FourPhonon 1.3, with our own scripts for the force constants", "known_error": "In our test of r²SCAN near 300 K on 7 crystals with such strongly damped phonons, it was typically a factor of 1.4 from the measured value, and mostly too low. None of those was a metal or a magnet, or held hydrogen."}, "notes": ["The conductivity is a mean over directions, for the perfect lattice as it is at 0 K, whether or not that survives to this temperature.", "The force constants were fitted to the forces in 70 randomly displaced supercells, with Born charges found by perturbation theory with PBEsol+U, on the crystal as relaxed in that, with a U of 3.9 eV on Mn.", "The forces are those of the ferrimagnetic state that was calculated, at 0 K. Heat that the spins carry is left out, and so is their scattering of phonons. That scattering would lower the lattice's part, above all where the spins are disordered. In our test at 300 K, MnF₂, MnO and MnTe, and NiO and Fe₂O₃ with a U, came out at 0.7 to 1.4 times their measured conductivities, but Cr₂O₃ at 3.4 times.", "The strongest bonds set the cubic forces' share, which says little of a loosely held atom.", "The carriers' medians are weighted by the heat that each mode carries, and that of the free path needn't be the product of the other two. These medians follow whichever modes still carry the heat, so more scattering can raise them.", "Branches are counted from the lowest at each wavevector.", "The phonons' mesh has 126 wavevectors, and a listed mode's share of the heat is that of all its equivalent wavevectors together. The modes nearest Γ also stand for the longer waves that the mesh misses, so their shares, and those of the lowest frequencies, depend on the mesh. The four-phonon rates are sampled at random, so the lifetime and share of a mode that is scattered mostly that way can be far off.", "Tunnelling between branches is in the conductivity, and is left out of the shares of the heat and of the medians.", "An element's sites are numbered in the order in which the structure lists them.", "The heat capacity and the diffusivity too are the vibrations' alone.", "Wavevectors q are in the reciprocal axes of the conventional cell.", "The remaining notes are on the crystal's structure and ground state.", "In our tests on five chlorides and bromides, the gap in r²SCAN with a U was up to 1.5 eV too narrow. We have tested no fluoride, whose gap may be several eV too narrow.", "r²SCAN+U can choose the wrong magnetic order, or give one to a crystal that really has none."], "caution": "Some of these results are doubtful; see the notes after them.", "structure": {"cell": {"a": 13.787, "b": 5.285, "c": 14.646, "beta": 91.2}, "sites": [["Ba", "8f", 0.1901, 0.4554, 0.1212], ["Mn", "4a", 0, 0, 0], ["Mn", "4e", 0, 0.9547, 0.25], ["Ga", "8f", 0.1192, 0.4955, 0.8744], ["F", "8f", 0.0059, 0.3892, 0.6586], ["F", "8f", 0.0572, 0.0847, 0.1286], ["F", "8f", 0.0815, 0.3312, 0.4807], ["F", "8f", 0.1201, 0.2209, 0.2976], ["F", "8f", 0.1291, 0.1989, 0.9527], ["F", "8f", 0.1643, 0.2855, 0.7777], ["F", "8f", 0.2483, 0.443, 0.4114]], "relaxed_in": "r²SCAN+U (U = 1.7 eV on Mn)", "starting_structure": "a measured one from the Crystallography Open Database"}, "values": {"conductivity_W_per_m_K": 0.93, "conductivity_by_axis_W_per_m_K": null, "isotopically_pure_conductivity_W_per_m_K": 0.93, "conductivity_in_100_nm_grains_W_per_m_K": 0.88, "frequency_below_which_heat_is_carried_in_100_nm_grains_cm-1": {"50%": 43, "90%": 304}, "percent_of_heat_by_the_lowest_three_branches_in_100_nm_grains": 45, "lattice_thermal_diffusivity_mm2_per_s": 0.35, "isochoric_heat_capacity_MJ_per_m3_K": 2.68, "heat_carriers": {"median_free_path_nm": 8.0, "median_speed_km_per_s": 2.0, "median_lifetime_ps": 3.3, "percent_of_heat_capacity_that_carries_half_the_heat": 0.34}, "frequency_below_which_heat_is_carried_cm-1": {"50%": 39, "90%": 274}, "percent_of_heat_by_frequency_cm-1": {"0 to 50": 62, "50 to 100": 15, "100 to 150": 7, "150 to 200": 3, "200 to 250": 2, "250 to 300": 2, "300 to 350": 3, "350 to 400": 2, "over 400": 4}, "percent_of_heat_by_branch": {"1": 11, "2": 33, "3": 5, "4": 9, "5": 7, "6": 2, "7 to 120": 33}, "modes_that_carry_the_most_heat": [{"branch": 2, "at": "q = (0, 0, 1/3)", "equivalent_wavevectors": 2, "frequency_cm-1": 18, "speed_km_per_s": 2.4, "lifetime_ps": 19, "percent_of_heat": 6.5}, {"branch": 2, "at": "q = (1/3, 0, 0)", "equivalent_wavevectors": 2, "frequency_cm-1": 19, "speed_km_per_s": 2.5, "lifetime_ps": 14, "percent_of_heat": 5.2}, {"branch": 4, "at": "q = (0, 1/7, 0)", "equivalent_wavevectors": 2, "frequency_cm-1": 43, "speed_km_per_s": 4.5, "lifetime_ps": 3.8, "percent_of_heat": 5.1}, {"branch": 5, "at": "q = (0, 0, 1/3)", "equivalent_wavevectors": 2, "frequency_cm-1": 38, "speed_km_per_s": 4.5, "lifetime_ps": 4.1, "percent_of_heat": 4.7}, {"branch": 2, "at": "q = (0, 1/7, 1/3)", "equivalent_wavevectors": 4, "frequency_cm-1": 32, "speed_km_per_s": 2.5, "lifetime_ps": 6.2, "percent_of_heat": 4.2}, {"branch": 2, "at": "q = (1/3, 1/7, 0)", "equivalent_wavevectors": 4, "frequency_cm-1": 28, "speed_km_per_s": 2.3, "lifetime_ps": 7.1, "percent_of_heat": 4.1}, {"branch": 2, "at": "q = (0, 1/7, 0)", "equivalent_wavevectors": 2, "frequency_cm-1": 23, "speed_km_per_s": 2.4, "lifetime_ps": 9.2, "percent_of_heat": 3.5}, {"branch": 1, "at": "q = (0, 0, 1/3)", "equivalent_wavevectors": 2, "frequency_cm-1": 17, "speed_km_per_s": 2.3, "lifetime_ps": 10, "percent_of_heat": 3.1}], "heat_capacity_weighted_anharmonic_linewidth_percent_of_frequency": 7.5, "cubic_forces_at_classical_thermal_displacements_percent_of_harmonic": 20, "four_phonon_percent_of_heat_carrying_phonons_scattering": 25, "tunnelling_percent_of_conductivity": 59}, "ground_state": {"method": "r²SCAN+U", "program": "dft", "energy_above_hull_meV_per_atom": 0, "magnetic_order": "ferrimagnetic"}, "notes_on_the_results": {"notes": ["The values by direction aren't settled, since the mesh of phonons is too coarse for them.", "The conductivity would be 22% higher without four-phonon scattering, and unchanged in the relaxation-time approximation.", "Our own correction for the longest sound waves, which phono3py's mesh samples poorly, gives 8% of the conductivity.", "The grains' walls are taken to scatter every phonon. The conductivity in grains includes 0.54 W/(m K) of tunnelling, which was calculated again with the walls' scattering added to the modes' widths.", "Tunnelling isn't calculated again for the mean values without four-phonon scattering and with one isotope of each element, but is held at 0.54 W/(m K).", "By the fitted force constants, the lowest optical mode at Γ is 35 cm⁻¹, with 50% of its kinetic energy on F (14% on F6 and 13% on F7), 23% on Ba, 17% on Ga and 11% on Mn; and the lowest mode of the waves that double the cell, at q = (0, 0, 1/2), is 25 cm⁻¹, with 35% of its kinetic energy on F, 32% on Ba, 18% on Ga and 15% on Mn. Under 40 cm⁻¹ the fit can be off by tens of cm⁻¹, and can hide a weak instability. A mode can be low because its atoms are heavy, so these shares needn't show which atom is held most loosely.", "At 300 K its phonons are strongly damped. Heat then also shifts their frequencies, which is left out, and can change the value by a third or more.", "A separate calculation of its harmonic spectrum, by frozen waves, found no imaginary mode at its own wavevectors.", "The remaining notes are on the crystal's structure and ground state.", "Its opposed Mn moments are equal, as in an antiferromagnet, and it counts as ferrimagnetic only because no symmetry relates their sites."]}, "run_times": {"this_property": ["Drawing of randomly displaced supercells: 4 s on 4 vCPUs (Intel Xeon).", "r²SCAN+U single point, 74 runs (spin-polarised): from 19 s (120 atoms, 2 k-points) to 2.9 min (200 atoms, 6 k-points) on 16 vCPUs, summing to 65 min.", "PBEsol+U single point, 2 runs (40 atoms, spin-polarised): 18 s (24 k-points) and 32 s (80 k-points) on 16 vCPUs (AMD EPYC).", "PBEsol+U relaxation (40 atoms, 24 k-points, spin-polarised, 5 steps): 15 s on 16 vCPUs (AMD EPYC).", "PBEsol+U single point with band energies, 2 runs (40 atoms, 80 k-points, spin-polarised): 53 s (bands at 27 k-points) and 60 s (bands at 54 k-points) on 16 vCPUs (AMD EPYC).", "PBEsol+U DFPT permittivity and Born charges with their ground state (40 atoms, 24 k-points, further k-points of its own for the field's response, spin-polarised): 2.1 min on 16 vCPUs (AMD EPYC).", "phono3py and FourPhonon, phonon Boltzmann transport with three-phonon scattering and randomly sampled four-phonon processes, after a fit of force constants to given forces (40 atoms, 126 three-phonon q-points): 16 min on 16 vCPUs (Intel Xeon).", "Together these used 23 vCPU-hours."]}}